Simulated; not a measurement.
{"formula": "VSe4I", "space_group": "C2/c", "property": "orbital make-up of the electronic states", "method": {"name": "r²SCAN+rVV10, with Löwdin's projections of the states", "program": "our DFT code", "known_error": "In our tests on 61 crystals, our DFT code and VASP agreed within 0.05 eV on a centre and 1 point on a share nine times in ten, but another choice of orbitals often changes a share by 10 to 60% of itself, and typically moves a centre by 0.1 eV, or by 0.3 for an early metal's d and 0.7 for a metal's p."}, "notes": ["Our DFT code projects the states on free atoms' orbitals, made orthogonal by Löwdin's method, and our own script averages over energy, so counts and shares are approximate.", "A shell's centre is the mean energy of the middle 80% of its filled states, over all its element's atoms, and its marks are the means around their 10% and 90% points. Its count includes its share of the bonds, so a formally empty shell has one too.", "Energies are from the Fermi level, and states are counted down to −17 eV. A shell may have gaps between its marks, so its centre is a mean and needn't be a level. Weight in a distant band can pull a mark far out, and the centre too.", "Densities of states are of both spins, and are converged to about 5%, except beside narrow peaks and in dips. Those at the Fermi level are averaged over about 0.1 eV, so beside a steep edge they take in its tail.", "The rest of the states lies in shells that aren't named, such as most elements' outer s, or in no orbital, as between the atoms. Most metals' empty p shells aren't projected on, so their neighbours' counts and shares take in part of that weight.", "These states are calculated without spin–orbit coupling, which would split I 5p and Se 4p.", "The remaining notes are on the crystal's structure and ground state.", "Without a U, r²SCAN+rVV10 can turn an insulating sulfide or selenide with moments into a metal, as r²SCAN did GaV₄S₈ in our tests, though most such metals had no gap in HSE06 either.", "r²SCAN+rVV10 can give a metal moments that are too large, or that the real one lacks, and can choose the wrong order."], "caution": "The crystal's structure or ground state is in some doubt; see the notes after the results.", "values": {"filled_shells": {"V 3d": {"electrons_per_atom": 3.9, "centre_eV": -2.24, "lower_mark_eV": null, "upper_mark_eV": -0.6}, "Se 4p": {"electrons_per_atom": 4.2, "centre_eV": -3.55, "lower_mark_eV": null, "upper_mark_eV": -1.2}, "I 5p": {"electrons_per_atom": 5.1, "centre_eV": -2.36, "lower_mark_eV": -4.7, "upper_mark_eV": -1.1}}, "states_at_the_fermi_level_per_eV_per_atom": 0.2, "mean_states_per_eV_per_atom_in_ranges_from_the_fermi_level": {"−1.5 to 0 eV": 0.58, "−0.3 to 0 eV": 0.1, "0 to 0.3 eV": 0.13, "0 to 1.5 eV": 0.34}, "shares_at_the_fermi_level_percent": {"V 3d": 61, "I 5p": 22, "Se 4p": 15, "the rest": 2}, "states_at_the_fermi_level_per_eV_per_atom_of_its_element": {"V 3d": 0.74, "Se 4p": 0.046, "I 5p": 0.27}}, "structure": {"cell": {"a": 9.969, "b": 11.06, "c": 6.329, "beta": 108.61}, "sites": [["V", "4e", 0, 0.0003, 0.25], ["Se", "8f", 0.0534, 0.1735, 0.528], ["Se", "8f", 0.1787, 0.1037, 0.0905], ["I", "4e", 0, 0.4871, 0.25]], "relaxed_in": "r²SCAN+rVV10", "starting_structure": "a calculated one from the Alexandria database"}, "ground_state": {"method": "r²SCAN+rVV10", "program": "our DFT code", "energy_above_hull_meV_per_atom": 22, "magnetic_order": "ferrimagnetic", "kind_of_order_is_decided_in_this_method": false}, "notes_on_the_results": {"notes": ["Part of V 3d lies far down, among the s bands, which pull its lower mark down to −6.3 eV, so that isn't given as a value.", "Part of Se 4p lies far down, among the s bands, which pull its lower mark down to −6.4 eV, so that isn't given as a value.", "Within 1.5 eV of the Fermi level the density of states, per eV and atom and averaged over about 0.1 eV, is highest (1.47) at −1.45 eV. It stays above half of that from −2.48 to −1.23 eV, which reaches beyond those 1.5 eV. Within 1.5 eV of the Fermi level it is lowest (0.077) at +0.20 eV.", "The remaining notes are on the crystal's structure and ground state.", "In its magnetic order, a distortion strains the crystal by up to 0.2% and shifts atoms by up to 0.07 Å, which is averaged out in the structure that is given."]}, "run_times": {"this_property": ["Our DFT code, r²SCAN+rVV10 single point with density of states, 2 runs (24 atoms, 504-point k-mesh for the density of states, spin-polarised): 8.1 min (100 k-points) and 68 min (280 k-points) on 16 vCPUs (AMD EPYC)."]}}